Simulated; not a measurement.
{"material": "amorphous Zn₆₀In₃₀W₁₀ oxide", "nominal_atomic_percent": {"In": 12.77, "O": 57.45, "W": 4.26, "Zn": 25.53}, "how_its_cells_were_made": "The learned potential PET-MAD-S 1.6 cooled 6 melts of about 99 atoms (starting temperature 3000 to 3500 K) at 66 to 76 K/ps, with its pressure corrected to DFT's, to 45% of their starting temperature, and then to 300 K in a few ps. VASP, in r²SCAN+rVV10 without spin, then relaxed each glass's atoms and volume at 0 K. Springs kept the hot anions from pairing. So fast a quench leaves more disorder than a real glass has, and the composition may really crystallise or unmix.", "cell": "Number 3 of 6. One cell's values scatter about the glass's.", "atoms_in_the_cell": {"In": 12, "O": 58, "W": 5, "Zn": 25}, "structure": {"method": "A learned potential's quench, last relaxed in r²SCAN+rVV10 by our DFT code.", "cubic_cell_side_angstrom": 10.826, "positions_angstrom": {"In": [[5.47, 7.98, 10.4], [5.0, 2.59, 7.63], [2.28, 7.5, 9.54], [9.17, 3.95, 2.46], [9.38, 7.02, 4.72], [10.7, 4.84, 10.47], [6.25, 8.88, 2.76], [3.74, 0.04, 2.24], [0.68, 9.97, 6.54], [1.49, 6.49, 6.12], [0.5, 3.41, 5.28], [0.4, 9.12, 2.2]], "O": [[5.77, 4.46, 0.74], [8.35, 5.67, 3.34], [4.92, 4.61, 6.92], [1.09, 1.54, 6.3], [8.15, 8.82, 4.13], [6.63, 9.72, 9.89], [3.71, 9.08, 9.33], [2.3, 9.45, 3.01], [3.6, 0.69, 0.26], [0.83, 1.71, 1.23], [0.48, 4.42, 1.67], [5.01, 4.65, 4.01], [6.39, 6.4, 9.35], [9.5, 9.98, 9.34], [7.34, 9.73, 6.29], [2.67, 6.36, 7.89], [8.41, 4.59, 8.73], [3.81, 3.32, 9.23], [7.22, 10.68, 1.86], [7.26, 3.1, 2.74], [5.32, 1.64, 2.49], [7.61, 0.98, 4.53], [4.64, 9.05, 1.34], [8.9, 5.05, 0.63], [9.53, 3.35, 6.43], [7.63, 6.42, 5.9], [4.91, 10.15, 3.98], [3.77, 6.62, 10.71], [4.39, 2.08, 5.62], [7.14, 7.89, 1.17], [6.43, 1.78, 10.7], [2.72, 10.11, 6.11], [5.73, 7.32, 4.01], [5.34, 8.23, 7.27], [1.58, 8.73, 0.39], [10.57, 2.67, 3.46], [10.35, 7.34, 2.73], [7.09, 2.3, 7.53], [0.36, 6.56, 9.46], [3.01, 3.43, 1.18], [2.09, 3.93, 3.81], [9.62, 0.03, 6.49], [3.31, 7.16, 5.38], [8.92, 7.63, 7.99], [0.08, 5.5, 4.83], [0.16, 8.1, 5.7], [2.04, 4.3, 6.39], [2.63, 6.43, 2.54], [8.85, 2.0, 1.21], [1.34, 0.8, 9.45], [9.91, 10.34, 1.14], [9.45, 7.82, 0.0], [1.08, 3.62, 9.32], [10.14, 10.48, 3.92], [2.5, 1.48, 3.31], [0.86, 8.83, 8.36], [9.64, 1.99, 9.0], [5.06, 0.5, 8.1]], "W": [[8.65, 3.02, 7.92], [1.72, 2.91, 2.31], [10.05, 8.25, 9.18], [7.05, 1.63, 1.52], [8.62, 10.43, 5.04]], "Zn": [[3.34, 8.95, 4.61], [3.77, 4.02, 5.36], [5.2, 0.29, 10.06], [3.07, 7.91, 1.52], [4.01, 9.71, 7.52], [4.49, 6.49, 7.09], [0.91, 5.91, 3.01], [6.42, 8.08, 5.68], [7.18, 5.2, 10.6], [10.09, 1.0, 2.46], [2.53, 4.46, 8.25], [8.19, 9.5, 0.36], [8.71, 6.84, 1.66], [2.38, 10.22, 10.23], [2.74, 1.12, 5.31], [4.21, 4.76, 10.59], [4.04, 6.33, 3.73], [5.3, 3.73, 2.4], [0.8, 2.05, 8.11], [6.7, 9.94, 8.02], [10.46, 0.6, 10.43], [5.62, 1.13, 4.46], [2.55, 2.21, 10.3], [7.4, 6.34, 7.79], [6.7, 5.53, 4.36]]}}, "density": {"method": "The volume that VASP's r²SCAN+rVV10 gave after the learned potential's quench.", "known_error": "It was 4% from the measured density (root mean square) in 45 oxide glasses and dense films.", "g_per_cm3": 6.36}, "thermal_conductivity": {"method": "Calculated by the harmonic theory of Allen and Feldman, in r²SCAN+rVV10 without spin, by our plane-wave PAW DFT code. That relaxed the cell's atoms again at its volume, to 0.003 eV/Å, and found its force constants by perturbation theory, at 500 eV and Γ. They were interpolated to 4×4×4 wavevectors, with the long-ranged forces of the Born charges. A mode's diffusivity sums its couplings to the others by the heat flux, and we gave that sum's delta function a Gaussian's standard deviation of 0.95 meV, which is four spacings of the lower half of the modes. The modes have Bose–Einstein statistics, and the structure is frozen at every temperature. Anharmonicity, the long free paths of sound waves, any electrons' heat and a film's interfaces are left out.", "known_error": "It usually reads low, and it failed its check on films. For about 55 bulk oxide glasses at room temperature, it gave a median 0.8 of the measured value, and 0.65 to 1.1 for eight in ten. About a quarter of those were measured as diffusivities, which we multiplied by our own heat capacities. For 19 oxide and nitride films the median was 0.8 too, but that range was 0.5 to 1.6, and it predicted the changes between one laboratory's films no better than assuming none. In–Zn and In–Ga–Zn oxides read 0.45 to 0.75, and no oxide of Hf or Zr could be checked. Other temperatures are nearly unchecked, and the cold values can be much lower still, as Si₃N₄'s was at 100 K.", "at_300_k_w_per_m_k": 0.716, "along_x_y_and_z_at_300_k_w_per_m_k": [0.715, 0.71, 0.722], "by_temperature_w_per_m_k": {"100 K": 0.432, "150 K": 0.549, "200 K": 0.627, "250 K": 0.679, "300 K": 0.716, "400 K": 0.759, "500 K": 0.783, "600 K": 0.797}}, "dielectric_response": {"method": "Perturbation theory in r²SCAN+rVV10 by our DFT code, on a shifted 2×2×2 mesh, with the ions' part from the harmonic modes at Γ. One soft mode can dominate that part in a cell.", "known_error": "These weren't themselves checked against measurements. In 356 oxide cells both constants were a median 2% above those of a method in VASP, whose static constant erred by about 25% against measured oxides. That one was 1.6 to 1.8 times too high for five of nine films with much La or Zr, and only 0.4 to 0.6 of the four highest measured constants, those of Nb₂O₅, SrTa₂O₆, LaLuO₃ and a bismuth borate.", "electronic_dielectric_constant": 4.29, "static_dielectric_constant": 15.6, "mean_born_charges_e": {"In": 3.3, "O": -2.07, "W": 5.21, "Zn": 2.18}}, "run_times": ["r²SCAN+rVV10 relaxation, perturbation theory with a field and Allen–Feldman sums in our DFT code (100 atoms): 630 s on 16 vCPUs (AMD EPYC)."]}